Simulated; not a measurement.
{"film": "amorphous silicon oxycarbide with 9% C and no H", "guest": "Tl", "method": "Plane-wave PAW DFT in our DFT code, at Γ, in fixed periodic cells with one added atom of the guest. Many starts were proposed by a learned potential, and r²SCAN found every structure here, with a cutoff of 330 eV, coarse grids and a held total spin. Energies are single points at those structures, with a free spin and the program's search for lower electronic states, in r²SCAN, r²SCAN+rVV10 and PBEsol at 570 eV, and in HSE06 and DD-PBE0 at 510 eV. (The cutoffs are smooth, and the program's warnings quote their upper ends, 10% higher.) Another method may prefer another site, spin or path than r²SCAN's. DD-PBE0 is PBE0 with 1/ε∞ of exact exchange, here 0.39. A full shell with a wide gap was tested for a magnetic state only in r²SCAN. There is no spin–orbit coupling, and no thermal or zero-point term. A cell's highest filled and lowest empty Kohn–Sham levels are given where they lie at the guest, shifted for its images, which can put them outside the gap.", "cells": "The film is modelled by 5 periodic cells, with no surface, which were chosen from 12 for a low energy and a wide gap. Each was built from chosen groups, with no dangling bond, by Wooten, Winer and Weaire's bond switching on our own rough springs, at a chosen 2.3 g/cm³, so its chemistry is assumed, and a deposited film has more defects. The learned potential PET-MAD-S 1.6 then relaxed each, with or without a brief anneal, and kept whichever of 50 or more local disturbances lowered it, and r²SCAN+rVV10 relaxed it to zero stress. This record uses 3 of them.", "check_against_measurements": "We found no measured energy of solution or charge level to check these against. Ten ions' bonds in silica, two silicate glasses and As₂Se₃ were a mean of 3.7% from those in X-ray absorption, and mostly too long, which missed our mark of 3%. The measured ions have compensating charges nearby, which these lack, and six are in a glass of another composition.", "known_errors": "Cells scatter by a median 0.14 eV, and in 10 trials another seed's first search moved the stablest energy by a mean of 0.15 eV (each about 6% of a typical one), and at worst by 0.65 eV. In cells four times as large, 9 energies at charge +1 moved by a mean of 0.02 eV (about 1%), 16 at +2 by 0.10 eV (2%), and 10 at higher charges by 0.25 eV (5%), and at worst by 0.53 eV. About a tenth of charged sites have a potential that is centred away from the guest, and can be further off. VASP's r²SCAN, at the same structures, differed from 21 energies of solution by a mean of 0.04 eV (1.5%). A search twice as hard found a site over 0.1 eV lower for 16 of 81 charges, and ended that much higher for 3. Real films have rarer and deeper sites, and other defects, than a few small cells do, and their density may differ.", "film_alone": {"atoms_in_a_cell": {"Si": 42, "C": 10, "O": 64}, "density_g_per_cm3": 2.38, "r²SCAN_permittivity_at_Γ_as_a_median_of_three_cells": {"static": 4.67, "optical": 2.57}, "gap_at_Γ_eV": {"r²SCAN": 5.34, "r²SCAN+rVV10": 5.29, "PBEsol": 4.69, "HSE06": 6.15, "DD-PBE0": 8.11}}, "definitions": "An energy of solution is that of moving one atom from its own crystal (hcp Tl, relaxed in each semilocal method on a dense mesh), or from the vacuum, to the lowest site found in a cell. Any electrons go to or from the middle of that method's gap. A real contact sets another Fermi level, and each eV higher adds the charge × 1 eV, so a negative energy needn't mean that the metal dissolves. A charge is the whole cell's, and needn't be the guest's oxidation state. Its images are corrected by Kumagai and Oba's scheme. Charges from 0 to +3 were tried. A learned potential relaxed over 100 starts in a cell, in its voids and its bonds, and at each charge r²SCAN relaxed the lowest few and some others. The guest replaces no atom, so a slow reaction with the film could end lower. A charge has values only if r²SCAN leaves no loose electron, hole or spin in the film in at least half of the cells, though the film's own bonds may take up or give a pair of electrons. A level under 0 or over the gap lies in a band. Two of the film's atoms count as bonded up to 0.33 Å over their covalent radii's sum, unless both are Si, Ge, B or P and they share two or more N, O or C neighbours. A bond is listed as broken or made only if their distance also changes by over 0.5 Å, and a metal's contacts with metals, Si or Ge aren't listed.", "stablest_charge_at_mid-gap": {"r²SCAN": "+1", "r²SCAN+rVV10": "+1", "PBEsol": "+1", "HSE06": "+1", "DD-PBE0": "+1"}, "its_mean_energy_of_solution_eV": {"from_its_crystal": {"r²SCAN": -0.08, "r²SCAN+rVV10": -0.18, "PBEsol": 0.09}, "from_the_free_atom": {"r²SCAN": -2.16, "r²SCAN+rVV10": -2.53, "PBEsol": -2.3, "HSE06": -2.11, "DD-PBE0": -2.19}}, "references'_moments_μB": {"the_free_atom": 1.0}, "mean_charge_levels_over_the_valence_edge_eV": {"r²SCAN": {"+3/+1": -0.07}, "r²SCAN+rVV10": {"+3/+1": -0.09}, "PBEsol": {"+3/+1": -0.23}, "HSE06": {"+3/+1": 0.54}, "DD-PBE0": {"+3/+1": 1.57}}, "methods_agree_on": {"the_stablest_charge": true, "the_sign_from_its_crystal": false, "the_sign_from_the_free_atom": true}, "by_charge": {"+1": {"mean_from_its_crystal_eV": {"r²SCAN": -0.08, "r²SCAN+rVV10": -0.18, "PBEsol": 0.09}, "mean_from_the_free_atom_eV": {"r²SCAN": -2.16, "r²SCAN+rVV10": -2.53, "PBEsol": -2.3, "HSE06": -2.11, "DD-PBE0": -2.19}, "r²SCAN_lowest_sites": {"cell 1": {"from_its_crystal_eV": -0.01, "charge_correction_in_that_eV": 0.39, "film's_bonds_changed": "none", "neighbours_Å": "none (the nearest is O at 2.93)", "guest's_Bader_charge_e": 0.9, "cell's_moment_μB": 0, "lowest_empty_level": {"over_the_film's_valence_edge_eV": 4.51, "share_on_the_guest": 0.59}, "atoms_within_3.6_Å_of_the_guest_xyz": "O -1.54 0.00 -2.49; O 2.56 0.68 -1.27; O -1.07 -2.28 -1.55; O -2.77 1.15 -0.69; O -0.66 -2.94 0.83; O 1.66 -1.37 -2.37"}, "cell 2": {"from_its_crystal_eV": 0.08, "charge_correction_in_that_eV": 0.37, "film's_bonds_changed": "none", "neighbours_Å": "none (the nearest is O at 2.71)", "guest's_Bader_charge_e": 0.89, "cell's_moment_μB": 0, "lowest_empty_level": {"over_the_film's_valence_edge_eV": 4.08, "share_on_the_guest": 0.65}, "atoms_within_3.6_Å_of_the_guest_xyz": "O 0.48 0.94 2.50; O -1.39 -1.95 1.45; O 2.58 0.07 1.42; O -2.94 0.08 1.50; Si 2.06 0.55 2.90"}, "cell 3": {"from_its_crystal_eV": -0.32, "charge_correction_in_that_eV": 0.34, "film's_bonds_changed": "none", "neighbours_Å": "none (the nearest is O at 2.93)", "guest's_Bader_charge_e": 0.89, "cell's_moment_μB": 0, "atoms_within_3.6_Å_of_the_guest_xyz": "O 2.09 -0.35 -2.02; O -2.43 -0.08 -1.64; O -1.13 -0.17 2.74; O -0.28 -1.09 -2.88; O -0.48 1.78 -2.50; O 1.69 2.18 -1.47; O 1.77 2.35 1.12; O 0.90 -1.78 2.55; O 1.29 0.63 3.10; O -2.29 2.51 0.72; Si 0.29 -0.57 3.46; O -0.68 -3.25 1.16"}}}, "+3": {"mean_from_its_crystal_eV": {"r²SCAN": 5.39, "r²SCAN+rVV10": 5.28, "PBEsol": 5.24}, "mean_from_the_free_atom_eV": {"r²SCAN": 3.3, "r²SCAN+rVV10": 2.93, "PBEsol": 2.86, "HSE06": 2.94, "DD-PBE0": 2.79}, "r²SCAN_lowest_sites": {"cell 1": {"from_its_crystal_eV": 5.54, "charge_correction_in_that_eV": 2.31, "film's_bonds_changed": {"broken": {"Si–C": 2}, "made": {"Si–O": 1, "C–C": 1}}, "neighbours_Å": "none (the nearest is O at 2.89)", "guest's_Bader_charge_e": 0.91, "cell's_moment_μB": 0, "atoms_within_3.6_Å_of_the_guest_xyz": "O -1.05 -2.16 -1.61; O 2.60 0.64 -1.31; O -1.49 0.09 -2.64; O -2.69 1.19 -0.77; O -0.74 -2.90 0.76; O 1.69 -1.40 -2.49"}, "cell 2": {"from_its_crystal_eV": 6.22, "charge_correction_in_that_eV": 1.91, "film's_bonds_changed": {"broken": {"Si–C": 1}, "made": {"Si–O": 1}}, "neighbours_Å": "none (the nearest is O at 2.80)", "guest's_Bader_charge_e": 0.91, "cell's_moment_μB": 0, "atoms_within_3.6_Å_of_the_guest_xyz": "O 0.08 -2.80 0.10; O 2.94 0.20 0.34; O 1.89 2.36 -0.79; O 1.07 -1.96 2.19; O 0.05 0.26 3.31; O -0.07 -2.38 -2.37; O -0.46 2.62 2.32"}, "cell 3": {"from_its_crystal_eV": 4.39, "charge_correction_in_that_eV": 2.4, "film's_bonds_changed": {"broken": {"Si–O": 1, "Si–C": 1}, "made": {"Si–O": 2, "C–O": 1}}, "neighbours_Å": "none (the nearest is O at 2.72)", "guest's_Bader_charge_e": 0.91, "cell's_moment_μB": 0, "atoms_within_3.6_Å_of_the_guest_xyz": "O 1.46 1.30 -1.90; O -1.97 -0.97 -2.33; O -0.66 2.51 -1.90; O -1.62 1.17 2.64; O -3.16 -0.17 1.09; O -1.45 -1.40 2.87; Si -2.49 -0.18 2.55; O 1.11 -1.98 2.78"}}}}, "charges_with_no_value": {"0": "In r²SCAN an electron lies in the film, away from the guest, in most or all of the cells.", "+2": "In r²SCAN a hole lies in the film, or in a new bond between its anions, in most or all of the cells."}, "doubts": ["Some of these results are doubtful; see the notes after them."], "notes_on_the_results": {"doubts": ["At charge +3 in cell 2, in r²SCAN, r²SCAN+rVV10 and PBEsol, a hole lies in the film, or in a new bond between its anions."]}, "run_times": ["the guest's starting places, by geometry alone, 3 runs: 11 to 14 s each on 4 vCPUs (AMD EPYC 9755).", "relaxations with a learned potential, and not DFT, 24 runs (117 atoms): 4 to 34 s each on one shared H100.", "relaxations at each charge, in r²SCAN at the searches' cutoff, in our DFT code, 3 runs (117 atoms): 53 to 64 s each on one H100.", "single points in r²SCAN, then r²SCAN+rVV10, then PBEsol, with the search for lower states, in our DFT code, 9 runs (116 to 117 atoms): 46 to 143 s each on 8 vCPUs (AMD EPYC, AMD EPYC 9755).", "single points in HSE06, then DD-PBE0, with the search for lower states, in our DFT code, 3 runs (116 atoms): 15 to 24 s each on one H200.", "relaxations of the film with the guest taken out, in r²SCAN at the searches' cutoff, in our DFT code, 3 runs (116 atoms): 160 to 215 s each on 4 vCPUs (AMD EPYC 9755).", "single points in r²SCAN, with the search for lower states, in our DFT code, 2 runs (116 atoms): 53 to 60 s each on 8 vCPUs (AMD EPYC 9755).", "single points in HSE06, then DD-PBE0, with the search for lower states, in our DFT code, 6 runs (117 atoms): 15 to 21 s each on one H100.", "the free atom in r²SCAN, in our DFT code (1 atoms): 1,729 s on 8 vCPUs (Intel Xeon).", "the free atom in r²SCAN+rVV10, in our DFT code (1 atoms): 663 s on 8 vCPUs (AMD EPYC).", "the free atom in PBEsol, in our DFT code (1 atoms): 1,357 s on 8 vCPUs (Intel Xeon).", "the free atom in HSE06, in our DFT code (1 atoms): 475 s on 8 vCPUs (Intel Xeon).", "the free atom in DD-PBE0, in our DFT code (1 atoms): 414 s on 8 vCPUs (AMD EPYC 9755).", "the guest's own crystal, relaxed in r²SCAN, in our DFT code (2 atoms): 27 s on 8 vCPUs (AMD EPYC).", "the guest's own crystal, relaxed in r²SCAN+rVV10, in our DFT code (2 atoms): 35 s on 8 vCPUs (Intel Xeon).", "the guest's own crystal, relaxed in PBEsol, in our DFT code (2 atoms): 21 s on 8 vCPUs (Intel Xeon)."]}